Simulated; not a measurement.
{"formula": "LaYS2", "space_group": "P4/mmm", "property": "orbital make-up of the electronic states", "method": {"name": "r²SCAN, with Löwdin's projections of the states", "program": "our DFT code", "known_error": "In our tests on 61 crystals, our DFT code and VASP agreed within 0.05 eV on a centre and 1 point on a share nine times in ten, but another choice of orbitals often changes a share by 10 to 60% of itself, and typically moves a centre by 0.1 eV, or by 0.3 for an early metal's d and 0.7 for a metal's p."}, "notes": ["Our DFT code projects the states on free atoms' orbitals, made orthogonal by Löwdin's method, and our own script averages over energy, so counts and shares are approximate.", "A shell's centre is the mean energy of the middle 80% of its filled states, over all its element's atoms, and its marks are the means around their 10% and 90% points. Its count includes its share of the bonds, so a formally empty shell has one too.", "Energies are from the Fermi level, and states are counted down to −12 eV, or −17 for La 5d, Y 4d and S 3p. A shell may have gaps between its marks, so its centre is a mean and needn't be a level. Weight in a distant band can pull a mark far out, and the centre too.", "Densities of states are of both spins, and are converged to about 5%, except beside narrow peaks and in dips. Those at the Fermi level are averaged over about 0.1 eV, so beside a steep edge they take in its tail.", "The rest of the states lies in shells that aren't named, such as most elements' outer s, or in no orbital, as between the atoms. Most metals' empty p shells aren't projected on, so their neighbours' counts and shares take in part of that weight.", "The d shells of La and Y are wide enough to take in part of the neighbours' states, so their weight in the filled states and at the Fermi level can be too high.", "The f shell of La is empty in the free atom, so its count is mixed in from other states, and its weight in the filled states and at the Fermi level depends much on the projection."], "values": {"filled_shells": {"La 5d": {"electrons_per_atom": 2.2, "centre_eV": null, "lower_mark_eV": null, "upper_mark_eV": -0.3}, "La 4f": {"electrons_per_atom": 0.2, "centre_eV": -2.6, "lower_mark_eV": -5.3, "upper_mark_eV": -0.1}, "Y 4d": {"electrons_per_atom": 2.0, "centre_eV": null, "lower_mark_eV": null, "upper_mark_eV": -0.2}, "S 3p": {"electrons_per_atom": 4.5, "centre_eV": -5.07, "lower_mark_eV": -6.0, "upper_mark_eV": -4.2}}, "states_at_the_fermi_level_per_eV_per_atom": 0.54, "mean_states_per_eV_per_atom_in_ranges_from_the_fermi_level": {"−1.5 to 0 eV": 0.3, "−0.3 to 0 eV": 0.49, "0 to 0.3 eV": 0.56, "0 to 1.5 eV": 0.73}, "shares_at_the_fermi_level_percent": {"Y 4d": 43, "La 5d": 33, "La 4f": 10, "S 3p": 7, "the rest": 7}, "states_at_the_fermi_level_per_eV_per_atom_of_its_element": {"La 5d": 0.71, "La 4f": 0.21, "Y 4d": 0.94, "S 3p": 0.071}}, "structure": {"cell": {"a": 4.049, "c": 5.718}, "sites": [["La", "1a", 0, 0, 0], ["Y", "1d", 0.5, 0.5, 0.5], ["S", "1b", 0, 0, 0.5], ["S", "1c", 0.5, 0.5, 0]], "relaxed_in": "r²SCAN", "starting_structure": "a calculated one from the Open Quantum Materials Database"}, "ground_state": {"method": "r²SCAN", "program": "our DFT code", "energy_above_hull_meV_per_atom": 57, "magnetic_order": "none"}, "notes_on_the_results": {"notes": ["Part of La 5d lies far down, among the s bands, which pull its lower mark down to −11.0 eV, and can pull its centre too, which comes out at −3.99 eV, so neither is given as a value.", "Part of Y 4d lies far down, among the s bands, which pull its lower mark down to −9.6 eV, and can pull its centre too, which comes out at −3.41 eV, so neither is given as a value.", "Within 1.5 eV of the Fermi level the density of states, per eV and atom and averaged over about 0.1 eV, is highest (1.28) at the upper end of that range. Within 1.5 eV of the Fermi level it is lowest (0.14) at the lower end of that range.", "The remaining notes are on the crystal's structure and ground state.", "The crystal lies 57 meV per atom above another structure of this formula, one built by analogy with a form of LaTmS₂, in space group R-3m."]}, "run_times": {"this_property": ["Our DFT code, r²SCAN single point with density of states (4 atoms, 486 k-points, 3,072-point k-mesh for the density of states): 37 s on 4 vCPUs (Intel Xeon)."]}}